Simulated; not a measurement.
{"formula": "La2In", "space_group": "Pnma", "property": "Bader charges", "method": {"name": "r²SCAN, with Bader's analysis of the density", "program": "our DFT code", "known_error": "In our tests on over 100 crystals, our DFT code's and VASP's mean charges of an element differed by 0.01 e in the median, and by about 0.3 e at most, in perchlorates, where our DFT code's match a calculation with all the electrons."}, "notes": ["Sites are numbered by element in the order of the structure's list, and are given only where an element's atoms differ by 0.05 e or more.", "A Bader charge is not an oxidation state: in a salt it's usually smaller, and in an alloy it also counts how the atoms share the space.", "Our own script averages the atoms' charges, and gives any maximum of the density on a bond between two like atoms of a non-metal or metalloid to those atoms.", "Electrons between the atoms, as in an electride, count as an atom's unless the density has a maximum there."], "caution": "The crystal's structure or ground state is in some doubt; see the notes after the results.", "structure": {"cell": {"a": 7.1, "b": 5.592, "c": 10.052}, "sites": [["La", "4c", 0.0027, 0.25, 0.2135], ["La", "4c", 0.2234, 0.25, 0.5818], ["In", "4c", 0.2384, 0.25, 0.908]], "relaxed_in": "r²SCAN", "starting_structure": "a calculated one from the Alexandria database"}, "values": {"mean_charges_e": {"La": 0.91, "In": -1.81}, "charges_of_unlike_sites_e": {"La1": 0.82, "La2": 1.0}, "mean_basin_volumes_Å3": {"La": 29.1, "In": 41.6}}, "ground_state": {"method": "r²SCAN", "program": "our DFT code", "energy_above_hull_meV_per_atom": 4, "magnetic_order": "ferromagnetic", "kind_of_order_is_decided_in_this_method": false}, "notes_on_the_results": {"notes": ["The remaining notes are on the crystal's structure and ground state.", "The magnetic order is undecided, since the lowest states are too close to rank with confidence. DFT often gives a metal weak moments that the real one lacks, so this one's may not be real."]}, "run_times": {"this_property": ["Our DFT code, r²SCAN single point with Bader charges, 2 runs (12 atoms, 224 k-points, spin-polarised): 51 to 65 s each on 16 vCPUs (AMD EPYC)."]}}